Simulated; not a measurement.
{"formula": "TiPd5In2", "space_group": "I4/mmm", "property": "electric field gradients and quadrupole couplings", "method": {"name": "r²SCAN", "program": "our DFT code", "known_error": "In our tests on 74 crystals, 83 quadrupole couplings of various elements lay typically 10% from the measured ones, and within 25% four times in five, though small ones can be far off."}, "notes": ["The gradients are for atoms at rest. Vzz is the tensor's principal value of largest size. A coupling is the size of eQVzz/h, for the isotope's tabulated quadrupole moment Q (Stone, IAEA, INDC(NDS)-0833, 2021). A site's number counts its element's sites in the structure's order.", "Spin–orbit coupling is left out, which can move the gradients at and beside In. In our tests it moved some heavy elements' by next to nothing, and Bi's in Bi₂Se₃ by over half."], "caution": "Some of these results are doubtful; see the notes after them.", "values": {"sites": {"Ti": {"Vzz_1e21_V_per_m2": -0.35, "asymmetry": 0.0, "isotope": "49Ti", "quadrupole_coupling_size_MHz": 2.08, "highest_NQR_line_MHz": 0.446}, "Pd1": {"Vzz_1e21_V_per_m2": -7.14, "asymmetry": 0.0, "isotope": "105Pd", "quadrupole_coupling_size_MHz": 114, "highest_NQR_line_MHz": 34.2}, "Pd2": {"Vzz_1e21_V_per_m2": -5.08, "asymmetry": 0.1, "isotope": "105Pd", "quadrupole_coupling_size_MHz": 81.1, "highest_NQR_line_MHz": 24.3}, "In": {"Vzz_1e21_V_per_m2": -7.13, "asymmetry": 0.0, "Vzz_axis": "along c", "isotope": "115In", "quadrupole_coupling_size_MHz": 133, "highest_NQR_line_MHz": 22.2}}}, "structure": {"cell": {"a": 4.12, "c": 15.151}, "sites": [["Ti", "2a", 0, 0, 0], ["Pd", "2b", 0, 0, 0.5], ["Pd", "8g", 0, 0.5, 0.1198], ["In", "4e", 0, 0, 0.2555]], "relaxed_in": "r²SCAN", "starting_structure": "a calculated one from the Alexandria database"}, "ground_state": {"method": "r²SCAN", "program": "our DFT code", "energy_above_hull_meV_per_atom": 56, "magnetic_order": "none"}, "notes_on_the_results": {"notes": ["By Löwdin's projections, In's p orbital along the axis of Vzz holds 0.89 electrons, and the two across it 0.70 each on average. These counts move charge from anions to cations, so they compare only between sites with like neighbours, and to about 0.03 electron. In our tests an imbalance of under 0.2 electron followed the gradient poorly.", "The gradient at Pd1 and Pd2 is what is left of large parts that cancel. In our repeats of gradients over 0.3 × 10²¹ V/m² that passed our other checks, our DFT code's and VASP's sizes differed by over a quarter at 3 of 36 sites of Pd and 12 of 55 of Pt.", "At Ti, Pd1 and Pd2, a coarser mesh of k-points may change the gradient by up to a quarter, or by 0.04 × 10²¹ V/m² where it is small."]}, "run_times": {"this_property": ["Our DFT code, r²SCAN single point with electric field gradients (8 atoms, 3,087 k-points): 17 s on 16 vCPUs (AMD EPYC).", "Our DFT code, r²SCAN single point with electric field gradients (8 atoms, 1,728 k-points): 28 s on 4 vCPUs (AMD EPYC).", "Our DFT code, r²SCAN single point (8 atoms, 800 k-points): 23 s on 4 vCPUs (AMD EPYC).", "Together these used 7.9 vCPU-minutes."]}}